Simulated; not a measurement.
{"formula": "Bi5Cu2O12", "space_group": "C2/m", "property": "magnetic ground state among collinear orders", "method": {"name": "r²SCAN+U (U = 3 eV on Cu)", "program": "dft", "known_error": "It can choose the wrong order, or give one to a crystal that really has none, and on three antiferromagnets of divalent Cu in our tests, r²SCAN with a U made the strongest coupling 1.3 to 1.9 times the measured one. Its competing phases and elements may have used one too. Put on one zero, their energies agreed within 0.13 meV per atom in nine of ten, but about one magnetic run in fifty ended in another state."}, "notes": ["The moments are spins alone, and a site's is that within a sphere whose radius is about 0.4 of its atom's shortest bond.", "A label such as Bi2 counts that element's sites, in the structure's order.", "The values with spin–orbit coupling rest on a further run, with no atom moved and the spins started along c. All the others leave it out."], "caution": "Some of these results are doubtful; see the notes after them.", "values": {"magnetic_order": "ferromagnetic", "kind_of_order_is_decided_in_this_method": true, "net_moment_μB_per_formula_unit": 5.0, "magnetisation_T": 0.23, "site_moments_μB": {"Bi2": 0.06, "Cu": 0.97, "O1": 0.29, "O2": 0.35, "O3": 0.13, "O4": 0.25}, "spin_polarisation_at_fermi_level_percent": -93, "whole_band_gap_of_the_insulating_spin_eV": 1.34, "with_spin_orbit": {"sizes_of_spin_moments_μB": {"Cu": 0.97, "O": {"from": 0.14, "to": 0.34}}, "net_spin_moment_μB_per_formula_unit": 5.0}, "without_it_on_the_same_k_points": {"sizes_of_spin_moments_μB": {"Cu": 0.97, "O": {"from": 0.13, "to": 0.35}}, "net_spin_moment_μB_per_formula_unit": 5.0}, "list_of_orders": [{"order": "parallel spins", "energy_meV_per_magnetic_atom": 0}, {"order": "spins opposed in none of the Cu–Cu pairs at 2.90 Å, none at 3.14 Å, none at 6.26 Å and half at 7.06 Å", "energy_meV_per_magnetic_atom": 10.5}, {"order": "spins opposed in none of the Cu–Cu pairs at 2.90 Å, none at 3.14 Å, all at 6.26 Å and none at 7.06 Å", "energy_meV_per_magnetic_atom": 18.3}, {"order": "spins opposed in none of the Cu–Cu pairs at 2.90 Å, none at 3.14 Å, none at 6.26 Å and all at 7.06 Å", "energy_meV_per_magnetic_atom": 18.5}, {"order": "spins opposed in all of the Cu–Cu pairs at 2.90 Å, none at 3.14 Å, half at 6.26 Å and all at 7.06 Å", "energy_meV_per_magnetic_atom": 36}]}, "structure": {"cell": {"a": 12.525, "b": 6.037, "c": 7.058, "beta": 107.58}, "sites": [["Bi", "2a", 0, 0, 0], ["Bi", "4i", 0.3142, 0, 0.6588], ["Bi", "4i", 0.3159, 0, 0.1505], ["Cu", "4h", 0, 0.2402, 0.5], ["O", "4i", 0.0015, 0, 0.6934], ["O", "4i", 0.5008, 0, 0.6861], ["O", "8j", 0.1313, 0.2384, 0.0701], ["O", "8j", 0.1651, 0.2678, 0.5873]], "relaxed_in": "r²SCAN+U (U = 3 eV on Cu)", "starting_structure": "a calculated one from the Alexandria database"}, "ground_state": {"method": "r²SCAN+U", "program": "dft", "energy_above_hull_meV_per_atom": 107}, "notes_on_the_results": {"notes": ["By their coarse meshes of k-points, the list's energies can be several meV off.", "The polarisation is averaged over about 0.1 eV, and is negative since it favours the minority spin.", "This is the lowest state found from 14 collinear starts. The list's distances and energies, per Cu, are from rougher runs with fewer k-points, on the structure relaxed from parallel spins. With the two compared states relaxed and with the full k-points, the best other state of short period (spins opposed in none of the pairs at 2.90 Å, none at 3.14 Å, all at 6.26 Å and none at 7.06 Å) lies 15.8 meV per Cu higher. An order that turns over less often, as with two layers up and two down, or unevenly, as with one spin in four, lies closer to parallel spins, at +7.8 meV per Cu with the full k-points, but isn't counted as the best other state. The list leaves out further states, from +30 up.", "The electrons with a U may settle in several states, and this is the lowest that a search found in this cell.", "It is a half-metal, with its gap in the majority spin. The polarisation's average reaches an edge of that gap, so the polarisation isn't a half-metal's 100% in the other spin, and the crystal may only be near one.", "The crystal comes out as a metal with its U, which suits insulators: a U favours moments, and an order of charges or orbitals that would open a gap can be missed."]}}